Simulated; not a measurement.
{"formula": "InPS4", "space_group": "I-4", "property": "relaxed structure and ground state", "method": {"name": "rev-vdW-DF2", "program": "VASP 6.6.1", "in_general": "The crystal is relaxed with density functional theory in VASP, a plane-wave PAW code, using rev-vdW-DF2, a nonlocal van der Waals functional, with spin. DFT starts from a learned potential's guess (PET-MAD or PET-OMat) where that lies near the starting structure, and from the starting structure too where the guess goes far. A few collinear magnetic orders are tried wherever a moment survives, and the relaxation keeps the starting symmetry unless such an order lowers it. All this is at 0 K, for perfectly ordered crystals, without zero-point energy, spin–orbit coupling or a Hubbard U. VASP gives the energies, forces and stresses, and our own optimiser moves the atoms and the cell, with the stress corrected for the finite cutoff."}, "values": {"volume_Å3_per_atom": 24.2, "density_g_per_cm3": 3.13, "formation_energy_eV_per_atom": -0.389, "band_gap_eV": 2.17, "least_direct_gap_eV": 2.33, "magnetic_order": "none"}, "structure": {"cell": {"a": 5.645, "c": 9.114}, "sites": [["In", "2a", 0, 0, 0], ["P", "2c", 0, 0.5, 0.25], ["S", "8g", 0.1931, 0.2562, 0.3695]], "relaxed_in": "rev-vdW-DF2", "starting_structure": "a measured one from the Crystallography Open Database", "before_relaxation": {"space_group": "I-4", "cell": {"a": 5.623, "c": 9.058}, "sites": [["In", "2a", 0, 0, 0], ["P", "2c", 0, 0.5, 0.25], ["S", "8g", 0.1943, 0.2611, 0.3698]]}}, "measured": ["Measured at an unlisted temperature: a = 5.623 Å and c = 9.058 Å (Diehl and Carpentier, Acta Crystallographica B 34, 1097, 1978; COD 2106498). The relaxed volume is 1.4% larger. In the measured cell, the relaxed fractional coordinates put every atom within 0.03 Å of its measured place."], "notes_on_the_results": {"notes": ["Relaxed InPS₄: space group I-4, 6 atoms in the primitive cell, 24.20 Å³ per atom, 3.13 g/cm³", "Neighbours: In has 4 S at 2.51 Å [InS₄ tetrahedron, angles 103 to 123°]. P has 4 S at 2.07 Å. S has 1 P at 2.07 Å and 1 In at 2.51 Å (P–S–In 104°).", "Formation energy: −0.389 eV per atom, from tetragonal In (space group I4/mmm), black P (space group Cmce; measured enthalpies start from red P or else from white P, which lies higher) and orthorhombic S₈ (space group Fddd).", "Magnetism: no moments survive from a start with parallel spins.", "Band gap (rev-vdW-DF2): 2.17 eV, indirect, from the zone-boundary point k = (0.5, 0.5, 0) to Γ. The least direct gap is 2.33 eV, at the zone-boundary point k = (0.5, 0.5, 0). Here k is in the reciprocal axes of the conventional cell."]}, "run_times": {"this_calculation": ["VASP, rev-vdW-DF2 single point, 2 runs (6 atoms): 29 s (32 k-points, spin-polarised, light settings) and 30 s (128 k-points) on 16 vCPUs (AMD EPYC).", "The learned potential PET-OMat, finite-difference Hessian to precondition DFT's relaxation (6 atoms): 8 s on 4 vCPUs (Intel Xeon).", "VASP, rev-vdW-DF2 relaxation (6 atoms, 32 k-points, 4 steps): 85 s on 16 vCPUs (AMD EPYC).", "VASP, rev-vdW-DF2 single point with band energies (6 atoms, 4×4×4 k-mesh, bands at 88 k-points): 52 s on 16 vCPUs (AMD EPYC).", "Together these used 53 vCPU-minutes."]}}